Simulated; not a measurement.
{"formula": "La10Ge3Sb3", "space_group": "P-62m", "property": "magnetic ground state among collinear orders", "method": {"name": "r²SCAN", "program": "dft", "known_error": "On metals with no moment on V to Ni or in an f shell in our tests, it told rightly whether a magnet has a net moment or is an antiferromagnet in 4 of 7, gave moments to 7 of 18 that have no magnetic order, and made weak magnets' moments several times too large. Its competing phases and elements may have used any of our builds. Put on one zero, their energies agreed within 0.13 meV per atom in nine of ten, but about one magnetic run in fifty ended in another state."}, "notes": ["The moments are spins alone, and a site's is that within a sphere whose radius is about 0.4 of its atom's shortest bond.", "A label such as La1 counts that element's sites, in the structure's order.", "The values with spin–orbit coupling rest on a further run, with no atom moved and the spins started along c. All the others leave it out.", "r²SCAN can give a metal moments that are too large, or that the real one lacks, and can choose the wrong order."], "caution": "Some of these results are doubtful; see the notes after them.", "structure": {"cell": {"a": 9.408, "c": 6.688}, "sites": [["La", "3f", 0.2632, 0, 0], ["La", "3g", 0.7367, 0, 0.5], ["La", "4h", "1/3", "2/3", 0.2404], ["Ge", "3f", 0.6227, 0, 0], ["Sb", "3g", 0.3835, 0, 0.5]], "relaxed_in": "r²SCAN", "starting_structure": "a calculated one from the Alexandria database"}, "values": {"magnetic_order": "ferromagnetic", "kind_of_order_is_decided_in_this_method": true, "net_moment_μB_per_formula_unit": 6.47, "magnetisation_T": 0.15, "site_moments_μB": {"La1": 0.2, "La2": 0.22, "La3": 0.38, "Ge": -0.07}, "spin_polarisation_at_fermi_level_percent": -24, "with_spin_orbit": {"sizes_of_spin_moments_μB": {"La": {"from": 0.2, "to": 0.38}}, "net_spin_moment_μB_per_formula_unit": 6.41}, "without_it_on_the_same_k_points": {"sizes_of_spin_moments_μB": {"La": {"from": 0.2, "to": 0.38}}, "net_spin_moment_μB_per_formula_unit": 6.43}, "list_of_orders": [{"order": "parallel spins", "energy_meV_per_magnetic_atom": 0}, {"order": "parallel spins (0.3 μB on only 2/5 of the La)", "energy_meV_per_magnetic_atom": 6.4}, {"order": "spins opposed in all of the La3–La3 pairs at 3.22 Å (0.2 μB on only 7/10 of the La)", "energy_meV_per_magnetic_atom": 17.2}, {"order": "no moments", "energy_meV_per_magnetic_atom": 30}]}, "ground_state": {"method": "r²SCAN", "program": "dft", "energy_above_hull_meV_per_atom": 56}, "notes_on_the_results": {"notes": ["By their coarse meshes of k-points, the list's energies can be several meV off.", "The polarisation is averaged over about 0.1 eV, and is negative since it favours the minority spin.", "This is the lowest state found from eight collinear starts. The list's distances and energies, per La, are from rougher runs with fewer k-points, on the structure relaxed from parallel spins. With the two compared states relaxed and with the full k-points, the best other state lies 14.2 meV per La higher."]}}